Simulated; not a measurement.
{"formula": "VPd5Pt2", "space_group": "Pbam", "property": "Bader charges", "method": {"name": "r²SCAN, with Bader's analysis of the density", "program": "our DFT code", "known_error": "In our tests on over 100 crystals, our DFT code's and VASP's mean charges of an element differed by 0.01 e in the median, and by about 0.3 e at most, in perchlorates, where our DFT code's match a calculation with all the electrons."}, "notes": ["A Bader charge is not an oxidation state: in a salt it's usually smaller, and in an alloy it also counts how the atoms share the space.", "Our own script averages the atoms' charges, and gives any maximum of the density on a bond between two like atoms of a non-metal or metalloid to those atoms.", "Electrons between the atoms, as in an electride, count as an atom's unless the density has a maximum there.", "The values leave out spin–orbit coupling.", "The remaining notes are on the crystal's structure and ground state.", "r²SCAN can give a metal moments that are too large, or that the real one lacks, and can choose the wrong order."], "structure": {"cell": {"a": 5.519, "b": 11.008, "c": 3.882}, "sites": [["V", "2a", 0, 0, 0], ["Pd", "2c", 0, 0.5, 0], ["Pd", "4g", 0.0008, 0.2447, 0], ["Pd", "4h", 0.25, 0.1245, 0.5], ["Pt", "4h", 0.2412, 0.8809, 0.5]], "relaxed_in": "r²SCAN", "starting_structure": "a calculated one from the Alexandria database"}, "values": {"mean_charges_e": {"V": 1.39, "Pd": -0.09, "Pt": -0.47}, "mean_basin_volumes_Å3": {"V": 9.5, "Pd": 14.7, "Pt": 17.4}}, "ground_state": {"method": "r²SCAN", "program": "our DFT code", "energy_above_hull_meV_per_atom": 6, "magnetic_order": "ferromagnetic"}, "run_times": {"this_property": ["Our DFT code, r²SCAN single point with Bader charges, 2 runs (16 atoms, 448 k-points, spin-polarised): 2.8 min each on 16 vCPUs (Intel Xeon)."]}}